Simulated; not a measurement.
{"formula": "Mg5GaSn4", "space_group": "P4/mmm", "property": "Mössbauer parameters", "of": {"nucleus": "119Sn"}, "method": {"name": "r²SCAN", "program": "dft", "known_error": "In our tests its isomer shifts missed 27 measured ones by 0.12 mm/s on average, and its splittings were typically a quarter off, and too large for tin(II)."}, "notes": ["The parameters are for atoms at rest. Velocities are for the γ ray of 23.87 keV. The splitting has the sign of eQVzz, for the excited level's tabulated quadrupole moment Q of −132 mb (Stone, IAEA, INDC(NDS)-0833, 2021). A site's number counts its element's sites in the structure's order.", "The isomer shift is against CaSnO₃ or SnO₂, from the density at the nucleus by a straight line that is fitted to the measured shifts of 27 sites. How well it ranks similar crystals hasn't been tested.", "Spin–orbit coupling is left out, which can move the gradients at and beside Sn. In our tests it moved some heavy elements' by next to nothing, and Bi's in Bi₂Se₃ by over half.", "The remaining notes are on the crystal's structure and ground state.", "r²SCAN puts grey tin, the reference for Sn, about 0.1 eV per atom too far below white tin, the metal (against the real difference in Mehl et al., arXiv:2010.07168). So a metal's formation energy can be about 0.1 eV too high for each Sn atom, as our fit to measured intermetallics also finds, with a wide scatter. That changes its energy above the hull only where elemental Sn is a competing phase."], "caution": "The crystal's structure or ground state is in some doubt; see the notes after the results.", "structure": {"cell": {"a": 3.272, "c": 21}, "sites": [["Mg", "1a", 0, 0, 0], ["Mg", "2g", 0, 0, 0.2062], ["Mg", "2g", 0, 0, 0.4149], ["Ga", "1d", 0.5, 0.5, 0.5], ["Sn", "2h", 0.5, 0.5, 0.103], ["Sn", "2h", 0.5, 0.5, 0.3096]], "relaxed_in": "r²SCAN", "starting_structure": "a calculated one from the Alexandria database"}, "values": {"sites": {"Sn1": {"isomer_shift_mm_per_s": 2.43, "quadrupole_splitting_mm_per_s": 0.93, "Vzz_1e21_V_per_m2": -11.3, "asymmetry": 0, "Vzz_axis": "along c"}, "Sn2": {"isomer_shift_mm_per_s": 2.47, "quadrupole_splitting_mm_per_s": 0.76, "Vzz_1e21_V_per_m2": -9.13, "asymmetry": 0, "Vzz_axis": "along c"}}, "mean_isomer_shift_mm_per_s": 2.45}, "ground_state": {"method": "r²SCAN", "program": "dft", "energy_above_hull_meV_per_atom": 115, "magnetic_order": "none"}, "notes_on_the_results": {"notes": ["By Löwdin's projections, Sn1's valence shell holds 1.73 s and 3.34 p electrons, of which the p orbital along the axis of Vzz holds 1.37 electrons, and the two across it 0.99 each on average; Sn2's valence shell holds 1.74 s and 3.28 p electrons, of which the p orbital along the axis of Vzz holds 1.30 electrons, and the two across it 0.99 each on average. These counts move charge from anions to cations, so they compare only between sites with like neighbours, and to about 0.03 electron. In our tests such counts followed large changes of a gradient, but not always those of about 10%. In a few test crystals an s electron was worth about +3.6 mm/s of shift, and a p electron −0.4.", "The remaining notes are on the crystal's structure and ground state.", "The crystal's relaxation moved far from the starting structure."]}, "run_times": {"this_property": ["r²SCAN single point with electric field gradients (10 atoms, 1,764 k-points): 16 s on 16 vCPUs (AMD EPYC).", "r²SCAN single point with electric field gradients (10 atoms, 784 k-points): 25 s on 4 vCPUs (AMD EPYC).", "r²SCAN single point (10 atoms, 392 k-points): 39 s on 4 vCPUs (Intel Xeon).", "Together these used 8.5 vCPU-minutes."]}}